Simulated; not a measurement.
{"formula": "LaMg2ZnP3", "space_group": "P6_3/mmc", "property": "phonon spectrum", "method": {"name": "harmonic phonons by finite displacements in r²SCAN", "program": "The DFT code for the forces and phonopy 4.13 for the interpolation, with our own scripts for the force constants and sums", "known_error": "In our tests of r²SCAN on insulators without moments, the highest optical frequency at Γ, without any longitudinal shift, was typically 1.3% from the measured one (91 crystals) and the entropy at 298 K 1.2% (62), with nine in ten within about 6 and 4%, but one soft polar mode was 30% too low."}, "notes": ["The force constants are from frozen waves at 4 distinct wavevectors, on a superlattice that is at least 8 Å across.", "The LO–TO splitting is from Born charges and ε∞ found by perturbation theory with r²SCAN.", "On a superlattice under 10 Å across the displacements may be off by 5% or more, since it has few of the long waves on which they rest.", "The sums over the modes are given whether or not the crystal survives to each temperature, and leave out anharmonicity and thermal expansion.", "An instability between the calculated wavevectors could be missed, as could a weak one to a uniform strain.", "The Debye temperature is that of a Debye spectrum with the same mean frequency, and can lie far from the usual one, which rests on the sound waves.", "The dispersion's lines are in the reciprocal axes of the conventional cell, and run from Γ up to the wave that doubles the primitive cell. A point with * is interpolated, which is least sure for the lowest branches, and can make a real mode imaginary. At ζ = 0 the longitudinal modes have their shift for that direction. On a superlattice under 10 Å across, a low mode with * can be off by half or more, as one was in our test of HfVGe."], "structure": {"cell": {"a": 4.13, "c": 21.55}, "sites": [["La", "2a", 0, 0, 0], ["Mg", "4f", "1/3", "2/3", 0.6328], ["Zn", "2c", "1/3", "2/3", 0.25], ["P", "2d", "1/3", "2/3", 0.75], ["P", "4f", "1/3", "2/3", 0.0834]], "relaxed_in": "r²SCAN", "starting_structure": "a calculated one, made by putting other elements into a structure from the Materials Project or the Crystallography Open Database and relaxing it with the learned potential PET-OMat"}, "values": {"has_imaginary_modes": false, "highest_frequency_cm-1": 423, "optical_frequencies_at_gamma_cm-1": [33, 33, 39, 39, 46, 46, 56, 57, 79, 122, 122, 128, 128, 129, 129, 132, 132, 151, 188, 228, 253, 260, 283, 283, 284, 284, 284, 292, 292, 294, 294, 295, 295, 296, 296, 352, 352, 384, 423], "frequencies_at_zone_boundary_cm-1": {"A": [21, 21, 21, 21, 42, 42, 44, 44, 44, 44, 68, 68, 124, 124, 124, 124, 131, 131, 131, 131, 171, 171, 246, 246, 283, 283, 283, 283, 290, 290, 293, 293, 293, 293, 295, 295, 295, 295, 352, 352, 423, 423], "M": [70, 76, 78, 79, 84, 88, 98, 98, 122, 126, 148, 153, 153, 158, 162, 163, 180, 180, 200, 213, 215, 224, 238, 247, 255, 259, 274, 275, 280, 281, 286, 287, 294, 303, 303, 309, 309, 313, 318, 330, 367, 368], "L": [73, 73, 78, 78, 87, 87, 98, 98, 124, 124, 149, 149, 156, 156, 162, 162, 180, 180, 205, 205, 221, 221, 243, 243, 256, 256, 275, 275, 280, 280, 287, 287, 302, 302, 303, 303, 309, 309, 326, 326, 367, 367]}, "dispersion_cm-1": {"(ζ, 0, 0)": {"ζ = 0": [0, 0, 0, 33, 33, 39, 39, 46, 47, 56, 57, 79, 122, 122, 128, 128, 129, 132, 132, 138, 151, 188, 228, 253, 260, 283, 284, 284, 284, 292, 292, 293, 294, 295, 295, 296, 296, 352, 352, 357, 384, 423], "ζ = 1/4*": [59, 63, 63, 63, 69, 79, 82, 82, 106, 117, 131, 131, 135, 136, 140, 141, 158, 164, 174, 183, 185, 195, 220, 224, 237, 252, 284, 284, 285, 287, 289, 295, 298, 298, 302, 310, 321, 327, 340, 346, 372, 379], "ζ = 1/2": [70, 76, 78, 79, 84, 88, 98, 98, 122, 126, 148, 153, 153, 158, 162, 163, 180, 180, 200, 213, 215, 224, 238, 247, 255, 259, 274, 275, 280, 281, 286, 287, 294, 303, 303, 309, 309, 313, 318, 330, 367, 368]}, "(ζ, ζ, 0)": {"ζ = 0": [0, 0, 0, 33, 33, 39, 39, 46, 47, 56, 57, 79, 122, 122, 128, 128, 129, 132, 132, 138, 151, 188, 228, 253, 260, 283, 284, 284, 284, 292, 292, 293, 294, 295, 295, 296, 296, 352, 352, 357, 384, 423], "ζ = 1/3*": [76, 76, 84, 84, 116, 116, 119, 119, 127, 128, 160, 160, 167, 167, 190, 195, 196, 200, 200, 202, 212, 212, 241, 241, 244, 244, 251, 251, 283, 283, 294, 294, 298, 298, 299, 300, 314, 314, 316, 317, 366, 366], "ζ = 1/2": [70, 76, 78, 79, 84, 88, 98, 98, 122, 126, 148, 153, 153, 158, 162, 163, 180, 180, 200, 213, 215, 224, 238, 247, 255, 259, 274, 275, 280, 281, 286, 287, 294, 303, 303, 309, 309, 313, 318, 330, 367, 368]}, "(0, 0, ζ)": {"ζ = 0": [0, 0, 0, 33, 33, 39, 39, 46, 46, 56, 66, 79, 122, 122, 128, 128, 129, 129, 132, 132, 151, 194, 228, 260, 283, 283, 284, 284, 284, 292, 292, 293, 294, 294, 295, 295, 296, 296, 352, 352, 423, 423], "ζ = 1/4*": [11, 11, 22, 29, 29, 42, 42, 46, 46, 53, 66, 74, 123, 123, 126, 126, 130, 130, 132, 132, 157, 186, 235, 256, 283, 283, 284, 284, 286, 292, 293, 293, 294, 294, 295, 295, 296, 296, 352, 352, 423, 423], "ζ = 1/2": [21, 21, 21, 21, 42, 42, 44, 44, 44, 44, 68, 68, 124, 124, 124, 124, 131, 131, 131, 131, 171, 171, 246, 246, 283, 283, 283, 283, 290, 290, 293, 293, 293, 293, 295, 295, 295, 295, 352, 352, 423, 423]}}, "density_of_states": {"bin_width_cm-1": 25, "percent_of_modes": [0, 1, 7, 9, 7, 6, 12, 5, 7, 6, 3, 17, 11, 4, 4, 1, 0]}, "mean_frequency_cm-1": 209, "mean_frequency_by_element_cm-1": {"La": 113, "Mg": 233, "Zn": 128, "P": 253}, "debye_temperature_of_the_mean_frequency_K": 402, "widest_gap_cm-1": 9, "branch_groups": [{"branches": 40, "range_cm-1": [0, 357], "kinetic_energy_percent": {"P": 42, "Mg": 28, "La": 15, "Zn": 15}}, {"branches": 2, "range_cm-1": [366, 423], "kinetic_energy_percent": {"P": 54, "Mg": 45}}], "zero_point_energy_meV_per_atom": 38.9, "vibrational_free_energy_meV_per_atom": {"50 K": 39, "100 K": 36, "200 K": 20, "298 K": -5, "600 K": -125, "1000 K": -342}, "vibrational_entropy_J_per_K_mol_atoms": {"50 K": 2.6, "100 K": 8.7, "200 K": 20.4, "298 K": 29.1, "600 K": 45.6, "1000 K": 58.1}, "isochoric_heat_capacity_J_per_K_mol_atoms": {"50 K": 5.3, "100 K": 12.9, "200 K": 20.3, "298 K": 22.6, "600 K": 24.3, "1000 K": 24.7}, "isochoric_specific_heat_at_298_K_J_per_g_K": 0.458, "mean_on_site_force_constant_N_per_m": {"La": 123, "Mg": 86, "Zn": 87, "P": 127}, "rms_displacement_along_one_axis_at_298_K_Å": {"La": 0.08, "Mg": 0.097, "Zn": 0.123, "P": 0.087}, "rms_displacement_along_one_axis_at_0_K_Å": {"La": 0.035, "Mg": 0.059, "Zn": 0.052, "P": 0.051}, "rms_displacement_by_axis_at_298_K_Å": {"La": {"c": 0.089, "perpendicular to c": 0.075}, "Mg": {"c": 0.087, "perpendicular to c": 0.102}, "Zn": {"c": 0.153, "perpendicular to c": 0.104}, "P": {"c": 0.088, "perpendicular to c": 0.086}}}, "ground_state": {"method": "r²SCAN", "program": "dft", "energy_above_hull_meV_per_atom": 0, "magnetic_order": "none"}, "notes_on_the_results": {"notes": ["The optical frequencies at Γ are without the shift of the longitudinal modes, which takes none above the highest.", "The zone's boundary is listed only where a wave doubles the cell. The softest mode there has 42% of its kinetic energy on La, 26% on P, 19% on Zn and 13% on Mg, and moves the atoms mostly perpendicular to c.", "The remaining notes are on the crystal's structure and ground state.", "At its size, the gap in r²SCAN is typically 20 to 40% too narrow, by our tests, and can be under half the real one."]}, "run_times": {"this_property": ["r²SCAN single point (14 atoms, 200 k-points): 25 s on 4 vCPUs (AMD EPYC).", "r²SCAN single point, 29 runs: from 19 s (14 atoms, 200 k-points) to 69 s (28 atoms, 100 k-points) on 16 vCPUs (AMD EPYC), summing to 18 min.", "r²SCAN DFPT permittivity and Born charges with their ground state (14 atoms, 98 k-points, 200-point k-mesh for the density and further k-points of its own for the field's response): 68 s on 16 vCPUs (AMD EPYC).", "phonopy, phonon spectrum and thermal properties from given force constants (14 atoms): 3 s on 4 vCPUs (AMD EPYC).", "phonopy, phonon density of states from given force constants (14 atoms): 3 s on 4 vCPUs (AMD EPYC).", "phonopy, phonon dispersion from given force constants (14 atoms): 2 s on 4 vCPUs (AMD EPYC).", "Together these used 5.2 vCPU-hours."]}}